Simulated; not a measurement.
{"material": "amorphous Bi₅₀Ta₅₀ oxide", "nominal_atomic_percent": {"Bi": 16.67, "O": 66.67, "Ta": 16.67}, "how_its_cells_were_made": "The learned potential PET-MAD-S 1.6 cooled 6 melts of about 102 atoms (starting temperature 4300 to 4500 K) at 96 to 99 K/ps, with its pressure corrected to DFT's, to 45% of their starting temperature, and then to 300 K in a few ps. VASP, in r²SCAN+rVV10 without spin, then relaxed each glass's atoms and volume at 0 K. Springs kept the hot anions from pairing. So fast a quench leaves more disorder than a real glass has, and the composition may really crystallise or unmix.", "cell": "Number 5 of 6. One cell's values scatter about the glass's.", "atoms_in_the_cell": {"Bi": 17, "O": 68, "Ta": 17}, "structure": {"method": "A learned potential's quench, last relaxed in r²SCAN+rVV10 by our DFT code.", "cubic_cell_side_angstrom": 11.551, "positions_angstrom": {"Bi": [[4.08, 2.85, 7.92], [9.64, 1.77, 9.35], [0.73, 4.12, 10.26], [9.73, 9.84, 8.96], [4.16, 9.07, 9.76], [1.03, 8.65, 0.24], [10.16, 6.39, 8.3], [10.35, 1.06, 4.74], [9.15, 4.83, 5.46], [7.46, 2.38, 2.29], [2.68, 2.81, 4.03], [11.49, 2.18, 1.59], [0.59, 7.4, 5.57], [9.21, 4.54, 0.06], [9.07, 9.1, 5.63], [6.2, 7.52, 6.65], [4.07, 6.22, 0.4]], "O": [[5.04, 9.88, 7.58], [3.0, 4.44, 8.83], [2.95, 8.19, 7.79], [6.71, 11.55, 9.31], [8.28, 7.24, 6.22], [5.78, 6.46, 4.78], [5.95, 5.87, 7.89], [5.6, 3.54, 9.27], [2.52, 10.82, 8.07], [9.04, 8.01, 9.72], [4.47, 6.69, 2.68], [7.93, 9.7, 7.63], [10.56, 8.11, 4.39], [3.66, 8.59, 0.43], [1.97, 1.96, 10.91], [8.05, 0.72, 6.68], [11.25, 3.45, 8.39], [3.57, 0.88, 1.31], [9.36, 9.37, 2.35], [3.25, 5.96, 6.4], [9.08, 7.0, 0.83], [0.02, 0.85, 6.48], [8.84, 0.34, 10.89], [8.06, 7.21, 3.44], [1.6, 4.02, 2.73], [10.5, 8.78, 7.23], [10.6, 5.78, 3.15], [1.86, 6.51, 3.83], [6.5, 7.15, 1.06], [3.5, 6.91, 9.9], [6.78, 3.41, 6.8], [5.92, 1.65, 0.03], [10.64, 2.74, 10.91], [10.32, 2.98, 5.81], [0.11, 0.27, 9.5], [6.46, 10.25, 5.31], [4.66, 10.33, 2.75], [8.13, 2.32, 4.33], [8.67, 4.85, 7.61], [10.53, 5.42, 10.2], [3.89, 4.51, 4.27], [3.74, 8.29, 5.26], [11.41, 4.62, 0.91], [7.81, 9.6, 11.53], [8.24, 3.31, 9.86], [5.49, 0.9, 6.67], [1.28, 9.57, 5.8], [5.74, 1.34, 4.14], [10.88, 5.68, 6.19], [2.01, 6.28, 0.85], [0.41, 1.84, 3.73], [10.69, 9.78, 11.41], [6.11, 8.14, 9.95], [9.47, 2.87, 1.94], [3.85, 3.79, 0.37], [10.49, 0.29, 1.89], [7.63, 0.12, 1.54], [7.52, 5.82, 10.21], [0.07, 7.62, 1.81], [0.95, 6.26, 8.46], [1.89, 1.95, 8.09], [3.99, 1.41, 9.53], [2.59, 10.81, 10.86], [1.76, 3.45, 5.81], [6.88, 4.68, 2.57], [5.2, 10.59, 11.49], [1.8, 9.97, 1.72], [3.56, 11.15, 5.32]], "Ta": [[0.8, 5.65, 2.23], [6.93, 1.91, 5.79], [2.92, 9.67, 6.52], [7.56, 7.73, 11.02], [5.13, 11.12, 4.38], [1.91, 0.47, 9.46], [9.43, 10.66, 0.96], [3.89, 2.07, 11.39], [0.49, 2.61, 6.89], [6.79, 0.02, 11.31], [2.76, 6.24, 8.23], [6.51, 11.0, 7.54], [3.52, 10.44, 1.16], [9.77, 7.49, 2.53], [6.44, 6.4, 2.86], [3.71, 6.38, 4.54], [7.07, 4.57, 8.77]]}}, "density": {"method": "The volume that VASP's r²SCAN+rVV10 gave after the learned potential's quench.", "known_error": "It was 4% from the measured density (root mean square) in 45 oxide glasses and dense films.", "g_per_cm3": 8.31}, "thermal_conductivity": {"method": "Calculated by the harmonic theory of Allen and Feldman, in r²SCAN+rVV10 without spin, by our plane-wave PAW DFT code. That relaxed the cell's atoms again at its volume, to 0.003 eV/Å, and found its force constants by perturbation theory, at 500 eV and Γ. They were interpolated to 4×4×4 wavevectors, with the long-ranged forces of the Born charges. A mode's diffusivity sums its couplings to the others by the heat flux, and we gave that sum's delta function a Gaussian's standard deviation of 0.9 meV, which is four spacings of the lower half of the modes. The modes have Bose–Einstein statistics, and the structure is frozen at every temperature. Anharmonicity, the long free paths of sound waves, any electrons' heat and a film's interfaces are left out.", "known_error": "It usually reads low, and it failed its check on films. For about 55 bulk oxide glasses at room temperature, it gave a median 0.8 of the measured value, and 0.65 to 1.1 for eight in ten. About a quarter of those were measured as diffusivities, which we multiplied by our own heat capacities. For 19 oxide and nitride films the median was 0.8 too, but that range was 0.5 to 1.6, and it predicted the changes between one laboratory's films no better than assuming none. In–Zn and In–Ga–Zn oxides read 0.45 to 0.75, and no oxide of Hf or Zr could be checked. Other temperatures are nearly unchecked, and the cold values can be much lower still, as Si₃N₄'s was at 100 K.", "at_300_k_w_per_m_k": 0.594, "along_x_y_and_z_at_300_k_w_per_m_k": [0.602, 0.57, 0.61], "by_temperature_w_per_m_k": {"100 K": 0.314, "150 K": 0.419, "200 K": 0.497, "250 K": 0.553, "300 K": 0.594, "400 K": 0.646, "500 K": 0.676, "600 K": 0.694}}, "dielectric_response": {"method": "Perturbation theory in r²SCAN+rVV10 by our DFT code, on a shifted 2×2×2 mesh, with the ions' part from the harmonic modes at Γ. One soft mode can dominate that part in a cell.", "known_error": "These weren't themselves checked against measurements. In 356 oxide cells both constants were a median 2% above those of a method in VASP, whose static constant erred by about 25% against measured oxides. That one was 1.6 to 1.8 times too high for five of nine films with much La or Zr, and only 0.4 to 0.6 of the four highest measured constants, those of Nb₂O₅, SrTa₂O₆, LaLuO₃ and a bismuth borate.", "electronic_dielectric_constant": 4.77, "static_dielectric_constant": 28.1, "mean_born_charges_e": {"Bi": 4.25, "O": -2.62, "Ta": 6.23}}, "run_times": ["r²SCAN+rVV10 relaxation, perturbation theory with a field and Allen–Feldman sums in our DFT code (102 atoms): 827 s on 16 vCPUs (AMD EPYC)."]}